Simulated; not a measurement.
{"formula": "AgZnF5", "space_group": "P-1", "property": "orbital make-up of the electronic states", "method": {"name": "r²SCAN, with Löwdin's projections of the states", "program": "our DFT code", "known_error": "In our tests on 61 crystals, our DFT code and VASP agreed within 0.05 eV on a centre and 1 point on a share nine times in ten, but another choice of orbitals often changes a share by 10 to 60% of itself, and typically moves a centre by 0.1 eV, or by 0.3 for an early metal's d and 0.7 for a metal's p."}, "notes": ["Our DFT code projects the states on free atoms' orbitals, made orthogonal by Löwdin's method, and our own script averages over energy, so counts and shares are approximate.", "A shell's centre is the mean energy of the middle 80% of its filled states, over all its element's atoms, and its marks are the means around their 10% and 90% points. Its count includes its share of the bonds, so a formally empty shell has one too.", "What a shell has below the lowest energy that is counted, as in the 2s bands of N, O and F, is left out, so its count can be short.", "In our tests against measurement (in arXiv:1505.05245 and arXiv:2007.11150), r²SCAN put the d states of Zn and Cd 1.6 to 3.2 eV too high.", "Energies are from the valence-band top, and states are counted down to −12 eV, or −17 for Zn 3d. A shell may have gaps between its marks, so its centre is a mean and needn't be a level. Weight in a distant band can pull a mark far out, and the centre too.", "The shares of the highest filled and the lowest empty state are means over any states that are degenerate with them. Those within 0.3 eV can differ, since a flatter band nearby can outweigh that state.", "The rest of the states lies in shells that aren't named, such as most elements' outer s, or in no orbital, as between the atoms. Most metals' empty p shells aren't projected on, so their neighbours' counts and shares take in part of that weight."], "caution": "The crystal's structure or ground state is in some doubt; see the notes after the results.", "values": {"filled_shells": {"Ag 4d": {"electrons_per_atom": 8.9, "centre_eV": -3.42, "lower_mark_eV": -6.1, "upper_mark_eV": -1.0}, "Zn 3d": {"electrons_per_atom": 9.9, "centre_eV": -3.94, "lower_mark_eV": -5.4, "upper_mark_eV": -1.7}, "F 2p": {"electrons_per_atom": 5.6, "centre_eV": -2.99, "lower_mark_eV": -5.8, "upper_mark_eV": -1.0}}, "shares_within_0.3_eV_of_the_valence_band_top_percent": {"F 2p": 62, "Ag 4d": 31, "Zn 3d": 6, "the rest": 2}, "shares_within_0.3_eV_of_the_conduction_band_bottom_percent": {"F 2p": 48, "Ag 4d": 43, "Zn 3d": 3, "the rest": 5}, "shares_of_the_highest_filled_state_percent": {"F 2p": 63, "Ag 4d": 30, "Zn 3d": 6, "the rest": 1}, "shares_of_the_lowest_empty_state_percent": {"F 2p": 47, "Ag 4d": 44, "Zn 3d": 3, "the rest": 6}}, "structure": {"cell": {"a": 4.938, "b": 5.508, "c": 7.751, "alpha": 106.12, "beta": 96.92, "gamma": 106.18}, "sites": [["Ag", "1a", 0, 0, 0], ["Ag", "1g", 0, 0.5, 0.5], ["Zn", "2i", 0.4619, 0.2866, 0.7805], ["F", "2i", 0.1411, 0.9766, 0.7017], ["F", "2i", 0.2227, 0.5086, 0.7252], ["F", "2i", 0.307, 0.9038, 0.1156], ["F", "2i", 0.2788, 0.3635, 0.0364], ["F", "2i", 0.3525, 0.6646, 0.4246]], "relaxed_in": "r²SCAN", "starting_structure": "a calculated one from the Materials Project"}, "ground_state": {"method": "r²SCAN", "program": "our DFT code", "energy_above_hull_meV_per_atom": 67, "magnetic_order": "none"}, "notes_on_the_results": {"notes": ["The remaining notes are on the crystal's structure and ground state.", "The crystal's relaxation moved far from the starting structure.", "In r²SCAN, a gap as narrow as this crystal's is often half the real one, or less."]}, "run_times": {"this_property": ["Our DFT code, r²SCAN single point with density of states (14 atoms, 168 k-points, 1,056-point k-mesh for the density of states): 53 s on 16 vCPUs (AMD EPYC)."]}}